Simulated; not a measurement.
{"formula": "Mg2Fe3O8", "space_group": "C2/m", "property": "Bader charges", "method": {"name": "r²SCAN+U (U = 2.5 eV on Fe), with Bader's analysis of the density", "program": "our DFT code", "known_error": "In our tests on over 100 crystals, our DFT code's and VASP's mean charges of an element differed by 0.01 e in the median, and by about 0.3 e at most, in perchlorates, where our DFT code's match a calculation with all the electrons."}, "notes": ["Sites are numbered by element in the order of the structure's list, and are given only where an element's atoms differ by 0.05 e or more.", "A Bader charge is not an oxidation state: in a salt it's usually smaller, and in an alloy it also counts how the atoms share the space.", "Our own script averages the atoms' charges, and gives any maximum of the density on a bond between two like atoms of a non-metal or metalloid to those atoms.", "Electrons between the atoms, as in an electride, count as an atom's unless the density has a maximum there.", "The remaining notes are on the crystal's structure and ground state.", "r²SCAN+U can choose the wrong magnetic order, or give one to a crystal that really has none."], "caution": "The crystal's structure or ground state is in some doubt; see the notes after the results.", "structure": {"cell": {"a": 10.253, "b": 5.78, "c": 4.937, "beta": 111.61}, "sites": [["Mg", "4i", 0.2767, 0, 0.8491], ["Fe", "2a", 0, 0, 0], ["Fe", "4h", 0, 0.262, 0.5], ["O", "4i", 0.11, 0, 0.4295], ["O", "4i", 0.3927, 0, 0.5755], ["O", "8j", 0.1146, 0.2342, 0.8853]], "relaxed_in": "r²SCAN+U (U = 2.5 eV on Fe)", "starting_structure": "a calculated one from the Alexandria database"}, "values": {"mean_charges_e": {"Mg": 1.77, "Fe": 1.96, "O": -1.18}, "charges_of_unlike_sites_e": {"O1": -1.16, "O2": -1.08, "O3": -1.24}, "mean_basin_volumes_Å3": {"Mg": 5.1, "Fe": 6.8, "O": 13.2}}, "ground_state": {"method": "r²SCAN+U", "program": "our DFT code", "energy_above_hull_meV_per_atom": 155, "magnetic_order": "ferrimagnetic"}, "notes_on_the_results": {"notes": ["The remaining notes are on the crystal's structure and ground state.", "Learned potentials relaxed some other structures of this formula and put them higher, and DFT didn't calculate them, so one may still be lower.", "The crystal comes out as a metal with its U, which suits insulators: a U favours moments, and an order of charges or orbitals that would open a gap can be missed."]}, "run_times": {"this_property": ["Our DFT code, r²SCAN+U single point with Bader charges (13 atoms, 750 k-points, spin-polarised): 93 s on 16 vCPUs (Intel Xeon)."]}}